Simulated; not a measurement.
{"formula": "Fe2Pt2Cu3", "space_group": "C2/m", "property": "relaxed structure and formation energy", "method": {"name": "r²SCAN", "program": "dft", "known_error": "On magnetic metals in our tests, it missed measured formation enthalpies by 0.08 eV per atom and volumes by 2% on average. Its competing phases and elements may have used any of our builds. Put on one zero, their energies agreed within 0.13 meV per atom in nine of ten, but about one magnetic run in fifty ended in another state."}, "notes": ["A learned potential took the relaxation's first steps, and DFT finished it. No distortion of lower symmetry was looked for, except any that an order of spins or orbitals brings, so the crystal may be unstable against one.", "The values with spin–orbit coupling rest on a further run, with no atom moved and the spins started along c. All the others leave it out.", "The hull is built from a list of measured and predicted phases of these elements, in the same method. Most of those were relaxed by a learned potential and then loosely by DFT, which in a few left the potential's cell as it was.", "In our tests the cohesive energies of 22 transition metals missed by 0.4 eV per atom on average, and a compound carries its elements' errors in proportion.", "The states at the Fermi level are averaged over about 0.1 eV.", "A label such as Cu1 counts that element's sites, in the structure's order.", "The formation energy is relative to ferromagnetic bcc Fe, fcc Pt and fcc Cu.", "Our list of phases has no other structure of this formula, so none was compared.", "r²SCAN puts the magnetic metals Cr, Fe and Co too low in energy beside many of their compounds, so one that has been made can seem unstable, most of all where that element is among its competing phases. In our tests, the formation energies of CoSb, Co₂P, Zr₂Co, HfCo₂, FeGe, FeSi and Cr₃Si lay about 0.1 to 0.2 eV per atom above measured ones, but those of Pt's alloys with Cr or Fe (CrPt₃, FePt, FePt₃ and Fe₃Pt) lay about as far below.", "r²SCAN can give a metal moments that are too large, or that the real one lacks, and can choose the wrong order."], "structure": {"cell": {"a": 8.243, "b": 3.686, "c": 6.023, "beta": 97.47}, "sites": [["Fe", "4i", 0.1427, 0, 0.4218], ["Pt", "4i", 0.4253, 0, 0.2816], ["Cu", "2a", 0, 0, 0], ["Cu", "4i", 0.2884, 0, 0.8654]], "relaxed_in": "r²SCAN", "before_relaxation": {"source": "a calculated one from the Alexandria database", "space_group": "C2/m", "cell": {"a": 8.37, "b": 3.691, "c": 6.041, "beta": 97.77}, "sites": [["Fe", "4i", 0.1461, 0, 0.4249], ["Pt", "4i", 0.4265, 0, 0.2832], ["Cu", "2a", 0, 0, 0], ["Cu", "4i", 0.2885, 0, 0.8618]]}}, "values": {"formation_energy_eV_per_atom": -0.147, "energy_above_hull_meV_per_atom": 54, "cohesive_energy_eV_per_atom": 4.77, "band_gap_eV": 0.0, "states_at_fermi_level_per_eV_per_atom": 0.47, "unenhanced_sommerfeld_coefficient_mJ_per_K2_per_mol_of_atoms": 1.1, "density_g_per_cm3": 12.68, "volume_Å3_per_atom": 12.96, "magnetic_order": "ferromagnetic", "kind_of_order_is_decided_in_this_method": true, "net_moment_μB_per_formula_unit": 6.87, "formation_energy_with_spin_orbit_eV_per_atom": -0.14, "band_gap_with_spin_orbit_eV": 0.0, "states_at_fermi_level_with_spin_orbit_per_eV_per_atom": 0.46, "dimensions_of_bonding": 3, "is_polar": false, "nearest_neighbours_Å": {"Fe–Pt": 2.58, "Cu–Cu": 2.59}, "neighbours": {"Fe": "5 Pt (1 at 2.58, 2 at 2.63 and 2 at 2.68 Å), 4 Cu (2 at 2.64, 1 at 2.66 and 1 at 2.78 Å) and 3 Fe at 2.64 Å [cuboctahedron]", "Pt": "5 Fe (1 at 2.58, 2 at 2.63 and 2 at 2.68 Å), 6 Cu (1 at 2.61, 2 at 2.62 and 3 at 2.63 Å) and 1 Pt at 2.76 Å [cuboctahedron]", "Cu1": "6 Cu (4 at 2.59 and 2 at 2.61 Å), 4 Pt at 2.63 Å and 2 Fe at 2.66 Å [cuboctahedron]", "Cu2": "5 Cu (4 at 2.59 and 1 at 2.61 Å), 4 Pt (1 at 2.61, 2 at 2.62 and 1 at 2.63 Å) and 3 Fe (2 at 2.64 and 1 at 2.78 Å) [cuboctahedron]"}, "lowest_mixture_of_other_formulas": [{"formula": "PtCu7", "space_group": "Fm-3m", "share_of_atoms": 0.393, "formation_energy_eV_per_atom": -0.088, "structure_is_from": "Alexandria"}, {"formula": "FePt2Cu", "space_group": "I4/mmm", "share_of_atoms": 0.339, "formation_energy_eV_per_atom": -0.327, "structure_is_from": "OQMD"}, {"formula": "Fe3Pt", "space_group": "Pm-3n", "share_of_atoms": 0.268, "formation_energy_eV_per_atom": -0.207, "structure_is_from": "Alexandria"}], "energy_above_that_mixture_meV_per_atom": 54}, "notes_on_the_results": {"notes": ["The Fe₃Pt in the mixture lies 52 meV per atom below a measured form, which is in space group Pm-3m (COD 1523353)."]}, "run_times": {"relaxation_and_ground_state": ["The learned potential PET-OMat, first guess at the structure, which DFT may not use (7 atoms): 7 s on 4 vCPUs (Intel Xeon).", "r²SCAN single point, 5 runs (7 atoms): from 12 s (108 k-points, spin-polarised) to 25 s (360 k-points, spin-polarised, light settings) on 4 vCPUs (AMD EPYC), summing to 86 s.", "r²SCAN single point, 13 runs (spin-polarised): from 14 s (14 atoms, 200 k-points, light settings) to 36 s (14 atoms, 480 k-points) on 16 vCPUs (AMD EPYC), summing to 4.2 min.", "r²SCAN relaxation, 4 runs (spin-polarised): from 19 s (7 atoms, 400 k-points, 7 steps) to 32 s (14 atoms, 200 k-points, 5 steps) on 16 vCPUs (AMD EPYC), summing to 95 s.", "r²SCAN single point with band energies, 2 runs (7 atoms, 960 k-points, bands at 322 k-points, spin-polarised): 23 to 24 s each on 16 vCPUs (AMD EPYC).", "r²SCAN single point with density of states (7 atoms, 225 k-points, 1,800-point k-mesh for the density of states, spin-polarised): 21 s on 16 vCPUs (AMD EPYC).", "r²SCAN+SOC single point with density of states (7 atoms, 225 k-points, 1,800-point k-mesh for the density of states): 56 s on 16 vCPUs (AMD EPYC).", "Together these used 2.2 vCPU-hours."]}}